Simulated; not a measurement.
{"material": "amorphous SiO₂/largely crystalline HfO₂ with an oxide layer of 50% B and 50% Ra", "family": "dipole layers between amorphous silica and largely crystalline hafnia", "design": {"dopant": "Ra", "codopant": "B", "share": 50}, "added_cations_1e14_per_cm2": {"B": 3.63, "Ra": 3.63}, "method": "Learned potentials made this structure. NEP89 quenched the two films, and PET-MAD relaxed them, and then, with every mass set to 25 u, melted the middle of the stack at 5000 K, held it at 3200 K for 4.5 ps, cooled it to 1400 K in 9 ps and then to 100 K, and relaxed it. r²SCAN at 500 eV (PAW, Γ point, dipole correction) then relaxed it for up to 12 steps, towards 0.12 eV/Å. Atoms tagged 0 stayed where the potentials put them, and those tagged 2 moved as one body. The undoped stacks' and crystalline oxides' values were calculated beforehand in the DFT code, with the same PAW files. A threshold shift is the vacuum step of a blank, which is the same stack with a layer of HfO₂, less this stack's.", "check_against_measurements": "This method missed its check: for six elements, differences between mean shifts were 0.32 V off, where 0.25 was allowed and predicting no change gives 0.44. That supports a large change's direction, and not its size. The other quantities are unchecked. No measured shift was compared for B. No measured shift was compared for Ra.", "limits": "There is no silicon channel, gate metal or fixed charge, and the layer was put at the interface by hand. The potentials have no explicit long-range electrostatics. PET-MAD's energies favour large dipoles more than r²SCAN's do, so it probably exaggerates differences between layers. The slab's free faces can set its gap. The melt's height is fixed by an assumed volume for each oxide, which the added thickness mostly repeats.", "note": "This is one small glass. Its step scatters from glass to glass by 0.6 to 1.2 V, depending on the layer, so only the mean of many is a prediction. A state's shares are as the DFT code divides it among the atoms, and another division would give other shares.", "zero_of_the_shifts": "The blank only adds HfO₂ to HfO₂, which should shift nothing, yet its vacuum step lies 0.26 ± 0.05 V from that of the stack with no layer, for an unknown cause. So the zero of these shifts is unsure by about that much, and those from the blank were mostly more negative than the measured ones.", "threshold_shift_of_all_cells_V": {"mean": -0.933, "standard_error": 0.08, "cells": 128, "mean_from_the_stack_with_no_layer": -0.669}, "r2SCAN": {"vacuum_step_hafnia_less_silica_eV": 1.233, "slab_gap_eV": 2.43, "highest_filled_state_shares": {"O": 0.94, "Si": 0.0, "Hf": 0.01, "Ra": 0.03, "B": 0.02}, "lowest_empty_state_shares": {"O": 0.72, "Si": 0.26, "Hf": 0.0, "Ra": 0.01, "B": 0.0}, "threshold_shift_V": -2.25, "largest_force_left_eV_per_angstrom": 0.143, "dopants": {"B": {"effective_coordination_number": 3.17, "oxygen_bond_angstrom": 1.405, "share_of_its_oxygens_on_Si": 0.0, "share_of_its_oxygens_on_Hf": 0.67}, "Ra": {"effective_coordination_number": 5.82, "oxygen_bond_angstrom": 2.793, "share_of_its_oxygens_on_Si": 0.05, "share_of_its_oxygens_on_Hf": 0.74}}, "Si_O_Si_bridges": 48, "oxygens_on_one_Si": 0, "O_O_bonds": 0}, "structure_from_the_learned_potentials": {"cell_angstrom": [10.5, 10.5, 30.0], "elements": "O Si O O O Si Si Si Si O O Si O O O O Si O O O O O O Si O Si O O O O O Si O O O O Si O O Si O O Si O Si Si O O O Si Si Si Si O Si Si O Si O O O Si Si O O O O O O O O O O Hf O O O Hf Hf Hf O O O Hf O O O O Hf Hf Hf Hf O Hf Hf O O O O O Hf Hf O O O Hf Hf Hf O O O O O O O Hf O O O O O O O Hf O O Hf Hf Hf O O Hf O O O O Hf O O O O O O Hf Ra B O O B O Ra O O B O B O O O O Ra Ra", "tags": "100111011111110000011000110101110111101010111000010100011101000001110001222211122121211111112122112221212221222211121112211212122111221122112212111111111111111111", "positions_angstrom": [[4.873, 9.96, 12.225], [4.524, 10.298, 6.143], [1.972, 4.996, 6.689], [3.252, 10.349, 10.252], [2.059, 4.887, 10.961], [3.835, 2.574, 12.302], [3.104, 3.962, 7.259], [10.08, 6.407, 12.485], [5.826, 8.962, 11.379], [0.843, 8.599, 10.564], [8.644, 6.056, 13.16], [0.651, 9.032, 12.113], [3.081, 1.213, 12.654], [7.201, 2.782, 10.582], [4.598, 0.019, 7.781], [3.506, 0.895, 5.479], [0.924, 6.164, 7.154], [7.426, 4.479, 6.536], [9.435, 8.549, 8.853], [0.672, 5.3, 13.055], [7.407, 9.136, 11.709], [1.912, 10.171, 7.084], [0.801, 6.593, 8.723], [9.848, 1.529, 6.487], [0.202, 7.785, 13.058], [7.419, 5.17, 12.579], [3.828, 8.836, 5.919], [7.741, 1.067, 12.481], [4.62, 3.964, 6.592], [2.958, 3.68, 13.129], [4.619, 5.204, 11.009], [10.451, 7.558, 9.691], [3.237, 8.404, 8.437], [5.421, 2.472, 12.63], [5.971, 5.553, 13.252], [3.243, 6.207, 12.962], [3.331, 10.32, 11.881], [7.57, 10.186, 7.736], [7.704, 3.632, 13.007], [2.565, 8.672, 6.963], [9.92, 10.088, 12.271], [9.697, 3.078, 6.894], [6.975, 2.449, 12.154], [5.339, 7.529, 11.851], [4.747, 6.151, 12.322], [2.15, 1.126, 6.362], [9.974, 0.565, 7.8], [9.91, 5.659, 6.77], [6.497, 2.114, 7.123], [3.44, 4.373, 10.265], [7.138, 0.727, 6.552], [8.458, 10.384, 11.624], [8.919, 4.444, 7.242], [8.658, 4.427, 8.86], [4.135, 9.626, 9.066], [7.334, 4.2, 9.775], [5.506, 9.128, 9.803], [2.192, 5.004, 12.566], [6.092, 4.233, 8.738], [2.131, 9.466, 12.571], [2.488, 2.455, 7.258], [8.942, 10.105, 8.618], [6.124, 3.7, 7.195], [1.508, 7.546, 6.48], [8.492, 1.073, 5.708], [7.337, 5.315, 10.967], [8.683, 0.263, 10.08], [9.852, 6.575, 10.882], [3.309, 4.565, 8.724], [6.03, 0.002, 5.607], [0.724, 1.404, 5.63], [3.684, 2.835, 10.706], [3.609, 2.78, 22.703], [5.36, 3.897, 22.984], [0.113, 5.307, 22.502], [5.353, 5.268, 24.453], [1.872, 6.706, 20.658], [7.11, 0.344, 20.398], [7.096, 5.57, 20.379], [7.112, 1.314, 24.093], [7.11, 0.057, 22.511], [8.955, 1.474, 20.353], [1.858, 0.018, 24.465], [5.314, 2.875, 19.122], [7.107, 8.031, 22.694], [3.598, 1.689, 18.897], [3.599, 9.525, 18.865], [4.025, 7.631, 15.398], [1.869, 8.169, 19.191], [3.614, 0.342, 20.425], [0.117, 5.537, 20.374], [1.952, 2.998, 19.092], [3.598, 5.308, 22.502], [8.736, 3.014, 19.031], [8.863, 3.896, 22.987], [8.856, 5.27, 24.454], [1.818, 1.507, 20.622], [7.11, 4.254, 18.75], [8.865, 0.018, 24.463], [5.36, 0.018, 24.467], [5.357, 9.148, 22.994], [3.604, 5.624, 20.405], [3.606, 0.056, 22.51], [3.536, 7.01, 18.73], [0.112, 2.781, 22.704], [3.603, 6.559, 24.087], [1.86, 3.898, 22.99], [0.163, 0.353, 20.419], [0.111, 0.058, 22.506], [0.106, 8.032, 22.697], [5.363, 2.461, 24.513], [1.852, 7.711, 24.517], [8.801, 4.153, 20.803], [5.415, 4.167, 20.811], [3.64, 4.278, 18.94], [3.611, 1.311, 24.093], [2.461, 3.097, 16.973], [5.36, 9.432, 20.815], [5.346, 6.716, 20.544], [1.862, 2.46, 24.521], [5.358, 7.708, 24.515], [10.404, 0.151, 16.638], [5.368, 1.446, 20.649], [7.105, 6.561, 24.083], [0.088, 4.103, 18.874], [7.102, 5.307, 22.498], [5.335, 8.205, 19.096], [8.858, 9.149, 22.99], [0.112, 1.309, 24.094], [0.036, 9.526, 18.886], [7.131, 9.5, 18.908], [8.835, 8.114, 19.163], [7.114, 2.782, 22.7], [8.853, 7.71, 24.514], [7.122, 6.96, 18.781], [1.858, 4.19, 20.816], [1.856, 9.149, 22.991], [3.605, 8.031, 22.703], [0.529, 1.501, 18.49], [0.154, 6.952, 18.871], [1.856, 5.269, 24.464], [8.861, 2.461, 24.52], [8.871, 9.43, 20.842], [0.106, 6.562, 24.087], [1.906, 6.293, 16.123], [3.748, 3.581, 16.658], [8.854, 6.656, 20.624], [1.34, 8.71, 17.135], [10.224, 1.301, 17.372], [3.882, 4.716, 15.927], [6.173, 5.692, 16.353], [9.214, 2.174, 17.149], [5.006, 9.875, 15.42], [0.023, 9.3, 17.332], [4.936, 2.916, 17.032], [4.834, 8.588, 15.887], [1.833, 9.439, 20.823], [5.616, 8.268, 17.043], [9.312, 8.557, 17.129], [7.017, 1.71, 18.759], [7.364, 0.027, 16.428], [2.919, 0.413, 16.424]]}, "structure_after_r2SCAN": {"cell_angstrom": [10.5, 10.5, 30.0], "elements": "O Si O O O Si Si Si Si O O Si O O O O Si O O O O O O Si O Si O O O O O Si O O O O Si O O Si O O Si O Si Si O O O Si Si Si Si O Si Si O Si O O O Si Si O O O O O O O O O O Hf O O O Hf Hf Hf O O O Hf O O O O Hf Hf Hf Hf O Hf Hf O O O O O Hf Hf O O O Hf Hf Hf O O O O O O O Hf O O O O O O O Hf O O Hf Hf Hf O O Hf O O O O Hf O O O O O O Hf Ra B O O B O Ra O O B O B O O O O Ra Ra", "tags": "100111011111110000011000110101110111101010111000010100011101000001110001222211122121211111112122112221212221222211121112211212122111221122112212111111111111111111", "positions_angstrom": [[4.945, 10.262, 12.099], [4.524, 10.298, 6.143], [1.972, 4.996, 6.689], [3.256, 10.42, 10.186], [2.122, 4.934, 11.015], [3.968, 2.734, 12.351], [3.104, 3.962, 7.259], [10.113, 6.479, 12.513], [5.848, 9.115, 11.416], [0.897, 8.63, 10.516], [8.632, 6.203, 13.129], [0.728, 9.107, 12.057], [3.039, 1.436, 12.455], [7.246, 2.821, 10.582], [4.598, 0.019, 7.781], [3.506, 0.895, 5.479], [0.924, 6.164, 7.154], [7.426, 4.479, 6.536], [9.435, 8.549, 8.853], [0.689, 5.367, 13.056], [7.441, 9.264, 11.681], [1.912, 10.171, 7.084], [0.801, 6.593, 8.723], [9.848, 1.529, 6.487], [0.265, 7.879, 13.028], [7.426, 5.264, 12.57], [3.828, 8.836, 5.919], [7.877, 1.178, 12.477], [4.62, 3.964, 6.592], [3.098, 3.847, 13.203], [4.595, 5.69, 10.832], [10.472, 7.577, 9.7], [3.237, 8.404, 8.437], [5.537, 2.557, 12.671], [5.944, 5.594, 13.145], [3.231, 6.388, 12.91], [3.364, 10.502, 11.828], [7.57, 10.186, 7.736], [7.797, 3.739, 12.987], [2.565, 8.672, 6.963], [9.998, 10.16, 12.203], [9.697, 3.078, 6.894], [7.064, 2.533, 12.173], [5.37, 7.8, 12.158], [4.751, 6.357, 12.319], [2.15, 1.126, 6.362], [9.974, 0.565, 7.8], [9.91, 5.659, 6.77], [6.497, 2.114, 7.123], [3.531, 4.599, 10.276], [7.138, 0.727, 6.552], [8.526, 10.479, 11.61], [8.919, 4.444, 7.242], [8.658, 4.427, 8.86], [4.135, 9.626, 9.066], [7.337, 4.232, 9.783], [5.469, 9.07, 9.83], [2.234, 5.124, 12.626], [6.092, 4.233, 8.738], [2.199, 9.578, 12.499], [2.488, 2.455, 7.258], [8.942, 10.105, 8.618], [6.124, 3.7, 7.195], [1.508, 7.546, 6.48], [8.492, 1.073, 5.708], [7.356, 5.368, 10.94], [8.712, 0.318, 10.047], [9.889, 6.625, 10.898], [3.309, 4.565, 8.724], [6.03, 0.002, 5.607], [0.724, 1.404, 5.63], [3.992, 3.142, 10.777], [3.774, 4.886, 22.465], [5.524, 6.003, 22.746], [0.278, 7.413, 22.264], [5.518, 7.374, 24.215], [2.027, 8.806, 20.423], [7.279, 2.424, 20.156], [7.255, 7.664, 20.136], [7.277, 3.42, 23.855], [7.275, 2.163, 22.274], [9.145, 3.554, 20.1], [2.023, 2.124, 24.227], [5.481, 4.964, 18.901], [7.272, 10.137, 22.456], [3.769, 3.771, 18.671], [3.75, 11.591, 18.633], [4.262, 9.586, 15.09], [2.019, 10.24, 18.939], [3.785, 2.421, 20.186], [0.274, 7.616, 20.132], [2.128, 5.082, 18.855], [3.763, 7.414, 22.264], [8.885, 5.098, 18.807], [9.028, 6.002, 22.749], [9.021, 7.376, 24.216], [1.984, 3.605, 20.394], [7.268, 6.342, 18.51], [9.03, 2.124, 24.226], [5.525, 2.125, 24.229], [5.522, 11.255, 22.756], [3.761, 7.72, 20.165], [3.772, 2.162, 22.272], [3.682, 9.068, 18.475], [0.277, 4.887, 22.466], [3.768, 8.665, 23.85], [2.025, 6.004, 22.752], [0.349, 2.433, 20.182], [0.276, 2.164, 22.268], [0.271, 10.138, 22.459], [5.528, 4.567, 24.275], [2.017, 9.817, 24.279], [8.956, 6.242, 20.565], [5.583, 6.267, 20.579], [3.813, 6.356, 18.72], [3.776, 3.417, 23.855], [2.652, 5.234, 16.72], [5.518, 11.524, 20.57], [5.501, 8.815, 20.297], [2.027, 4.566, 24.283], [5.523, 9.814, 24.277], [10.529, 2.205, 16.397], [5.535, 3.538, 20.421], [7.27, 8.667, 23.845], [0.249, 6.145, 18.657], [7.267, 7.413, 22.26], [5.495, 10.284, 18.841], [9.023, 11.255, 22.752], [0.277, 3.416, 23.856], [0.196, 11.592, 18.651], [7.28, 11.572, 18.678], [8.986, 10.199, 18.923], [7.279, 4.888, 22.462], [9.018, 9.817, 24.276], [7.278, 9.032, 18.539], [2.029, 6.288, 20.574], [2.021, 11.255, 22.753], [3.77, 10.138, 22.465], [0.774, 3.541, 18.207], [0.309, 9.001, 18.63], [2.021, 7.375, 24.226], [9.026, 4.567, 24.282], [9.03, 11.524, 20.604], [0.271, 8.669, 23.849], [2.148, 8.269, 15.878], [3.957, 5.636, 16.36], [9.012, 8.746, 20.389], [1.463, 10.749, 16.875], [10.403, 3.358, 17.14], [4.114, 6.671, 15.5], [6.331, 7.752, 16.145], [9.398, 4.244, 16.941], [5.058, 11.896, 15.144], [0.163, 11.347, 17.085], [5.128, 5.009, 16.816], [4.968, 10.615, 15.609], [1.997, 11.526, 20.578], [5.741, 10.338, 16.779], [9.435, 10.632, 16.905], [7.186, 3.79, 18.544], [7.477, 2.13, 16.241], [2.996, 2.502, 16.291]]}, "run_times": ["melt and quench of 2 cells with the learned potential PET-MAD, 64 runs (162 atoms): 3,363 to 5,382 s each on 4 vCPUs (AMD EPYC).", "r²SCAN relaxation, 128 runs (162 atoms): 277 to 1,927 s each on 16 vCPUs (AMD EPYC, Intel Xeon).", "HSE06 single point, 4 runs (162 atoms): 402 to 919 s each on 16 vCPUs (AMD EPYC, Intel Xeon)."]}